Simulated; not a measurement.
{"formula": "Fe3Sn2", "space_group": "R-3m", "property": "lattice thermal conductivity", "of": {"temperature_K": 600}, "method": {"name": "the phonons' Boltzmann equation with three-phonon, four-phonon and isotope scattering but none by electrons or spins, and wave-like tunnelling between branches, on forces from r²SCAN", "program": "The DFT code, phono3py 4.13 and FourPhonon 1.3, with our own scripts for the force constants", "known_error": "In our test on six metals, against the lattice's part in published calculations that have the electrons' scattering, three came within 15% and three were about 2 to 4 times too high, and four carbides and nitrides that we checked for their high values were 4 to 9 times too high."}, "notes": ["The conductivity is a mean over directions, for the perfect lattice as it is at 0 K, whether or not that survives to this temperature.", "The force constants were fitted to the forces in 96 randomly displaced supercells, without the long-range forces of Born charges, which need a gap.", "The forces are those of the ferromagnetic state that was calculated, at 0 K. Heat that the spins carry is left out, and so is their scattering of phonons. That scattering would lower the lattice's part, above all where the spins are disordered.", "In r²SCAN the crystal has no gap, or one of under 0.1 eV. Heat that electrons carry, which is most of a good metal's, is left out, and so is their scattering of phonons. In our test, InAs, InSb and black phosphorus, whose calculated gaps are under 0.1 eV, came within 13% of their measured conductivities. Cu, TiC and θ-TaN came within 15% of the lattice's part in published calculations that have that scattering, but W was 4 times as high. Al was about 2 to 3.5 times as high as published even without it. TiN, HfN, TaC and NbC, which were checked for their high values, were 4 to 9 times as high as published lattice parts.", "The strongest bonds set the cubic forces' share, which says little of a loosely held atom.", "The carriers' medians are weighted by the heat that each mode carries, and that of the free path needn't be the product of the other two. These medians follow whichever modes still carry the heat, so more scattering can raise them.", "Branches are counted from the lowest at each wavevector.", "The phonons' mesh has 1,089 wavevectors, and a listed mode's share of the heat is that of all its equivalent wavevectors together. The modes nearest Γ also stand for the longer waves that the mesh misses, so their shares, and those of the lowest frequencies, depend on the mesh.", "Tunnelling between branches is in the conductivity, and is left out of the shares of the heat and of the medians. Tunnelling isn't calculated again for any figure in grains, with one isotope or without four-phonon scattering.", "The grains' walls are taken to scatter every phonon.", "The heat capacity and the diffusivity too are the vibrations' alone.", "The supercells' electrons are smeared by 0.2 eV, which weakens any anomaly that comes from the Fermi surface.", "Wavevectors q are in the reciprocal axes of the conventional cell.", "The values leave out spin–orbit coupling.", "The remaining notes are on the crystal's structure and ground state.", "r²SCAN puts the magnetic metals Cr, Fe and Co too low in energy beside many of their compounds, so one that has been made can seem unstable, most of all where that element is among its competing phases. r²SCAN puts grey tin, the reference for Sn, about 0.1 eV per atom too far below white tin, the metal (against the real difference in Mehl et al., arXiv:2010.07168). So a metal's formation energy can be about 0.1 eV too high for each Sn atom, as our fit to measured intermetallics also finds, with a wide scatter. That changes its energy above the hull only where elemental Sn is a competing phase.", "r²SCAN can give a metal moments that are too large, or that the real one lacks, and can choose the wrong order."], "caution": "Some of these results are doubtful; see the notes after them.", "values": {"conductivity_W_per_m_K": 0.98, "conductivity_by_axis_W_per_m_K": {"a": 1.1, "b": 1.1, "c": 0.7}, "isotopically_pure_conductivity_W_per_m_K": 0.98, "conductivity_in_100_nm_grains_W_per_m_K": 0.92, "lattice_thermal_diffusivity_mm2_per_s": 0.39, "isochoric_heat_capacity_MJ_per_m3_K": 2.49, "heat_carriers": {"median_free_path_nm": 2.2, "median_speed_km_per_s": 1.8, "median_lifetime_ps": 1.2, "percent_of_heat_capacity_that_carries_half_the_heat": 2.6}, "frequency_below_which_heat_is_carried_cm-1": {"50%": 61, "90%": 197}, "percent_of_heat_by_frequency_cm-1": {"0 to 25": 13, "25 to 50": 26, "50 to 75": 17, "75 to 100": 10, "100 to 125": 7, "125 to 150": 9, "150 to 175": 4, "175 to 200": 4, "200 to 225": 3, "225 to 250": 6, "over 250": 1}, "percent_of_heat_by_branch": {"1": 13, "2": 22, "3": 22, "4": 4, "5": 3, "6": 3, "7 to 30": 34}, "modes_that_carry_the_most_heat": [{"branch": 3, "at": "q = (1/11, 0, 0)", "equivalent_wavevectors": 6, "frequency_cm-1": 31, "speed_km_per_s": 4.6, "lifetime_ps": 9.4, "percent_of_heat": 7.8}, {"branch": 2, "at": "q = (1/11, 0, 0)", "equivalent_wavevectors": 6, "frequency_cm-1": 16, "speed_km_per_s": 2.6, "lifetime_ps": 15, "percent_of_heat": 4.0}, {"branch": 2, "at": "q = (1/11, 0, 1/3)", "equivalent_wavevectors": 6, "frequency_cm-1": 24, "speed_km_per_s": 2.7, "lifetime_ps": 10, "percent_of_heat": 2.4}, {"branch": 3, "at": "q = (0, 1/11, 1/3)", "equivalent_wavevectors": 6, "frequency_cm-1": 38, "speed_km_per_s": 4.4, "lifetime_ps": 3.6, "percent_of_heat": 2.2}, {"branch": 1, "at": "q = (1/11, 0, 1/3)", "equivalent_wavevectors": 6, "frequency_cm-1": 23, "speed_km_per_s": 2.6, "lifetime_ps": 6.0, "percent_of_heat": 1.3}, {"branch": 2, "at": "q = (1/11, 1/11, 0)", "equivalent_wavevectors": 6, "frequency_cm-1": 31, "speed_km_per_s": 2.6, "lifetime_ps": 6.8, "percent_of_heat": 1.3}, {"branch": 3, "at": "q = (1/11, 1/11, 1/3)", "equivalent_wavevectors": 12, "frequency_cm-1": 54, "speed_km_per_s": 3.7, "lifetime_ps": 1.7, "percent_of_heat": 1.2}, {"branch": 2, "at": "q = (1/11, 1/11, 1/3)", "equivalent_wavevectors": 12, "frequency_cm-1": 33, "speed_km_per_s": 2.6, "lifetime_ps": 3.3, "percent_of_heat": 1.2}], "heat_capacity_weighted_anharmonic_linewidth_percent_of_frequency": 6.7, "cubic_forces_at_classical_thermal_displacements_percent_of_harmonic": 26, "four_phonon_percent_of_heat_carrying_phonons_scattering": 13, "tunnelling_percent_of_conductivity": 31}, "structure": {"cell": {"a": 5.333, "c": 20.008}, "sites": [["Fe", "18h", 0.1596, 0.8404, 0.4468], ["Sn", "6c", 0, 0, 0.1047], ["Sn", "6c", 0, 0, 0.3303]], "relaxed_in": "r²SCAN", "starting_structure": "a calculated one from the Materials Project"}, "ground_state": {"method": "r²SCAN", "program": "dft", "energy_above_hull_meV_per_atom": 70, "magnetic_order": "ferromagnetic"}, "notes_on_the_results": {"notes": ["The conductivity would be 11% higher without four-phonon scattering, and 2% lower in the relaxation-time approximation.", "Our own correction for the longest sound waves, which phono3py's mesh samples poorly, gives 7% of the conductivity.", "At 600 K its phonons are strongly damped. Heat then also shifts their frequencies, which is left out, and can change the value by a third or more.", "A separate calculation of its harmonic spectrum, by frozen waves, found no imaginary mode at its own wavevectors.", "The remaining notes are on the crystal's structure and ground state.", "Learned potentials relaxed some other structures of this formula and put them higher, and DFT didn't calculate them, so one may still be lower."]}, "run_times": {"this_property": ["Drawing of randomly displaced supercells: 1 s on 4 vCPUs (AMD EPYC).", "r²SCAN single point, 100 runs (spin-polarised): from 37 s (30 atoms, 36 k-points) to 2.6 min (50 atoms, 40 k-points) on 16 vCPUs (AMD EPYC), summing to 2.2 h.", "phono3py and FourPhonon, phonon Boltzmann transport with three-phonon scattering and randomly sampled four-phonon processes, after a fit of force constants to given forces (10 atoms, 1,089 three-phonon q-points): 4.6 min on 16 vCPUs (AMD EPYC).", "Together these used 36 vCPU-hours."]}}